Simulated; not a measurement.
{"formula": "Ga2O3", "space_group": "R-3c", "property": "point defect", "of": {"defect": "Sn on Ga's site"}, "method": {"name": "HSE06 supercell at one k-point, with the atoms relaxed from where r²SCAN left them after a search in PBEsol, and corrected for its size, with r²SCAN's changes of energy in a larger supercell of 190 atoms", "program": "VASP 6.6.1, with our DFT code for the band gap and the permittivities, and pydefect 0.10.1 for the correction", "known_error": "Twenty donors' levels were 0.13 eV from measured ones on average, but the eight deeper than 0.1 eV were 0.3 off and the worst 1.2; those tests had no larger supercell and no relaxation in the hybrid."}, "notes": ["Charges from +1 to −1 were calculated, in a supercell of 80 atoms whose images lie 10.0 Å apart. There, at one mean-value k-point, away from Γ, VASP relaxed ten defect structures with PBEsol, and then, with r²SCAN, the best at each charge that the defect held. A relaxation stops, often at its first step in the second functional, once it is predicted to gain under 4 meV more in the first or 8 meV in the second, and that gain is counted. One that runs out of steps may have up to 50 meV left. The size correction (after Kumagai and Oba) uses a static permittivity of 12.3 to 18.0 by axis.", "A DX centre isn't ruled out, since the search has missed that deep state of charge −1 in other such donors. Only the nearest neighbours are listed, so longer bonds may be left out.", "The remaining notes are on the crystal's structure and ground state.", "The measured crystal that matches it was made under high pressure, and may be only metastable at normal pressure.", "A real form can lie above another if it is made at high pressure or temperature. DFT can also misrank two forms, as r²SCAN puts rutile above anatase, and hcp Co above bcc.", "The gap in r²SCAN is typically 20 to 30% too narrow, by our tests."], "caution": "Some of these results are doubtful; see the notes after them.", "values": {"host_band_gap_eV": 4.62, "stable_charges": [1, 0], "further_charges_may_be_stable": true, "transition_levels": [{"charges": "+1/0", "above_valence_band_eV": 4.6, "below_conduction_band_eV": 0.02, "kind": "shallow donor"}]}, "measured": ["Measured on Ga2O3 (β, C2/m): defect level below the conduction band 10 meV (for Sn, donor, activation energy).", "Measured on Ga2O3 (β, C2/m): defect level below the conduction band 10 meV, or 0.01 eV (for Sn, donor, activation energy)."], "structure": {"cell": {"a": 4.985, "c": 13.441}, "sites": [["Ga", "12c", 0, 0, 0.1446], ["O", "18e", 0.3036, 0, 0.25]], "relaxed_in": "r²SCAN", "starting_structure": "a measured one from the Crystallography Open Database"}, "ground_state": {"method": "r²SCAN", "program": "our DFT code", "energy_above_hull_meV_per_atom": 18, "magnetic_order": "none"}, "notes_on_the_results": {"notes": ["VASP then relaxed the perfect cell and two of the defect's structures in HSE06, on the same lattice. The perfect cell's atoms hardly moved. The valence-band top is the perfect cell's highest level, moved by r²SCAN's step from its k-point to the true top, and the gap of 4.6 eV is HSE06's by our DFT code.", "With r²SCAN, VASP also relaxed the states that are stable or nearly so in a larger supercell, of 190 atoms whose images lie 13.3 Å apart, and corrected them likewise. That changed their energies by −0.01 eV at +1. HSE06 wasn't run in that cell, and its energies at those charges are given the same changes.", "As the Fermi level rises through the gap, the defect's charge goes from +1 to 0. (+1/0) is shallow: no deeper state of its electron was found, and a hydrogen-like model with a calculated band mass of 0.26 free-electron masses binds it by roughly 0.018 eV. No negative state was found to be stable in the gap.", "Counting from the valence-band top, the study from r²SCAN's energies, in the same gap, has (+1/0) shallow, about 0.018 eV from the conduction-band bottom by a hydrogen-like model.", "At a charge of +1, it has 6 O at 1.99 to 2.09 Å, where Ga had 6 O at 1.92 to 2.08 Å.", "The defect's own relaxation in HSE06 gained 0.02 eV at +1 and 0.02 eV at 0.", "A shallow level's depth isn't the hybrid's own, since the model takes its mass and permittivity from the study in r²SCAN. HSE06 often makes so wide a gap too narrow, by a few tenths of an eV or, in the widest, by over 2 eV, so levels may lie further from one edge or both than is given, and one just inside the true gap may be missed.", "The remaining notes are on the crystal's structure and ground state.", "The crystal lies 18 meV per atom above another structure of this formula, a measured one (COD 2004987) in space group C2/m."]}, "run_times": {"this_property": ["Our DFT code, r²SCAN single point (10 atoms, 98 k-points): 4 s on 4 vCPUs (AMD EPYC).", "Our DFT code, HSE06 single point with band energies (10 atoms, 4×4×4 k-mesh, bands at 1 k-point): 14 s on 16 vCPUs (AMD EPYC).", "Our DFT code, r²SCAN single point with band energies (10 atoms, 6×6×6 k-mesh, bands at 4 k-points): 6 s on 4 vCPUs (AMD EPYC).", "Our DFT code, r²SCAN DFPT Γ-point phonons, permittivity and Born charges with their ground state (10 atoms, 98 k-points, 98-point k-mesh for the density and further k-points of its own for the field's response): 11 s on 16 vCPUs (AMD EPYC).", "pydefect, finite-size charge corrections, 16 runs: 2 to 3 s each on 4 vCPUs (AMD EPYC), summing to 38 s.", "Its runs, timed or not, include those on the perfect crystal, and the semilocal search for the defect's structures."]}}